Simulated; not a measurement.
{"material": "amorphous SiO₂/largely crystalline HfO₂ with an oxide layer of 50% La and 50% Mo", "family": "dipole layers between amorphous silica and largely crystalline hafnia", "design": {"dopant": "La", "codopant": "Mo", "share": 50}, "added_cations_1e14_per_cm2": {"La": 3.63, "Mo": 3.63}, "method": "Learned potentials made this structure. NEP89 quenched the two films, and PET-MAD relaxed them, and then, with every mass set to 25 u, melted the middle of the stack at 5000 K, held it at 3200 K for 4.5 ps, cooled it to 1400 K in 9 ps and then to 100 K, and relaxed it. r²SCAN at 500 eV (PAW, Γ point, dipole correction) then relaxed it for up to 12 steps, towards 0.12 eV/Å. Atoms tagged 0 stayed where the potentials put them, and those tagged 2 moved as one body. The undoped stacks' and crystalline oxides' values were calculated beforehand in the DFT code, with the same PAW files. A threshold shift is the vacuum step of a blank, which is the same stack with a layer of HfO₂, less this stack's.", "check_against_measurements": "This method missed its check: for six elements, differences between mean shifts were 0.32 V off, where 0.25 was allowed and predicting no change gives 0.44. That supports a large change's direction, and not its size. The other quantities are unchecked. No measured shift was compared for Mo.", "limits": "There is no silicon channel, gate metal or fixed charge, and the layer was put at the interface by hand. The potentials have no explicit long-range electrostatics. PET-MAD's energies favour large dipoles more than r²SCAN's do, so it probably exaggerates differences between layers. The slab's free faces can set its gap. The melt's height is fixed by an assumed volume for each oxide, which the added thickness mostly repeats.", "note": "This is one small glass. Its step scatters from glass to glass by 0.6 to 1.2 V, depending on the layer, so only the mean of many is a prediction. A state's shares are as the DFT code divides it among the atoms, and another division would give other shares.", "zero_of_the_shifts": "The blank only adds HfO₂ to HfO₂, which should shift nothing, yet its vacuum step lies 0.26 ± 0.05 V from that of the stack with no layer, for an unknown cause. So the zero of these shifts is unsure by about that much, and those from the blank were mostly more negative than the measured ones.", "threshold_shift_of_all_cells_V": {"mean": -0.446, "standard_error": 0.066, "cells": 127, "mean_from_the_stack_with_no_layer": -0.179}, "r2SCAN": {"vacuum_step_hafnia_less_silica_eV": -1.864, "slab_gap_eV": 1.976, "highest_filled_state_shares": {"O": 0.94, "Si": 0.04, "Hf": 0.0, "La": 0.02, "Mo": 0.0}, "lowest_empty_state_shares": {"O": 0.37, "Si": 0.01, "Hf": 0.02, "La": 0.01, "Mo": 0.59}, "threshold_shift_V": 0.948, "largest_force_left_eV_per_angstrom": 0.092, "dopants": {"La": {"effective_coordination_number": 4.98, "oxygen_bond_angstrom": 2.405, "share_of_its_oxygens_on_Si": 0.29, "share_of_its_oxygens_on_Hf": 0.42}, "Mo": {"effective_coordination_number": 4.1, "oxygen_bond_angstrom": 1.786, "share_of_its_oxygens_on_Si": 0.06, "share_of_its_oxygens_on_Hf": 0.31}}, "Si_O_Si_bridges": 46, "oxygens_on_one_Si": 5, "O_O_bonds": 0}, "structure_from_the_learned_potentials": {"cell_angstrom": [10.5, 10.5, 31.0], "elements": "O O O O O O O O O O Si O O Si O Si O Si Si Si O O Si O Si Si O O O O O O O O O Si Si Si Si O O O O Si Si Si Si O O O O O O Si O Si Si Si O Si Si O O O Si O O O O O O O O O Hf O O Hf O O O O Hf Hf O Hf Hf O O O O O O O Hf Hf Hf O O O Hf O O O O Hf O O O O O Hf Hf O O O O Hf O O O Hf Hf O O Hf Hf O O O Hf O Hf O O Hf Hf O Hf O Hf O O O La O O O O Mo O O Mo O O O La O Mo La O Mo O O O O O O O La", "tags": "11111101011001100110110011000111111010000000110010101101010001010100000021221212222211112112111112211221111222121222221121212211222221111121221111111111111111111111111111", "positions_angstrom": [[7.138, 5.078, 17.509], [7.441, 9.97, 15.643], [9.654, 10.229, 11.271], [1.426, 0.447, 10.222], [8.883, 4.936, 14.114], [9.681, 5.436, 11.519], [4.453, 9.65, 7.099], [0.987, 1.321, 15.775], [8.537, 1.467, 6.65], [7.883, 7.14, 10.577], [2.636, 3.654, 12.605], [7.376, 3.233, 5.337], [0.946, 4.693, 7.339], [1.873, 6.559, 12.63], [5.786, 0.163, 10.921], [6.876, 3.673, 9.261], [5.668, 2.308, 6.862], [6.521, 0.055, 12.427], [1.276, 2.067, 10.571], [7.638, 4.477, 6.378], [7.555, 4.61, 10.337], [6.981, 2.11, 9.703], [7.037, 1.801, 6.123], [3.736, 7.984, 9.158], [1.264, 1.465, 14.206], [10.441, 10.274, 9.859], [4.227, 7.091, 6.751], [0.634, 2.072, 6.931], [2.06, 8.692, 7.232], [7.157, 9.089, 12.561], [4.182, 3.804, 16.777], [2.045, 7.889, 11.788], [7.816, 1.122, 12.469], [10.314, 2.208, 11.319], [0.474, 6.548, 13.514], [10.15, 5.696, 7.363], [7.043, 7.546, 11.993], [1.544, 3.213, 7.668], [5.978, 0.838, 9.51], [6.539, 0.26, 5.746], [0.088, 8.867, 9.065], [5.784, 6.479, 8.728], [7.687, 3.846, 7.876], [4.573, 2.698, 7.988], [4.57, 5.713, 12.435], [4.872, 7.083, 9.936], [0.469, 8.68, 7.483], [9.09, 5.178, 6.238], [5.606, 8.03, 10.999], [5.279, 3.87, 8.903], [1.871, 4.99, 12.073], [10.352, 9.984, 6.707], [2.554, 2.464, 11.487], [9.427, 1.085, 12.188], [9.738, 0.863, 8.838], [9.496, 6.044, 13.025], [5.798, 6.813, 7.121], [8.696, 5.784, 10.273], [4.536, 1.378, 8.944], [9.944, 0.983, 7.237], [3.575, 8.362, 7.569], [6.033, 6.32, 12.739], [6.461, 5.6, 6.292], [10.124, 1.231, 13.672], [6.073, 9.755, 6.962], [1.88, 2.982, 13.887], [9.519, 5.755, 8.856], [6.605, 8.215, 6.81], [3.15, 3.108, 7.328], [6.627, 10.364, 8.378], [1.504, 2.949, 9.256], [10.481, 7.232, 6.966], [4.74, 1.347, 23.845], [6.498, 8.369, 17.836], [1.238, 8.068, 25.235], [1.235, 9.322, 23.652], [1.197, 10.412, 19.973], [6.486, 5.484, 24.134], [5.037, 8.231, 15.442], [1.24, 6.597, 23.847], [6.486, 4.109, 25.605], [8.234, 9.324, 23.652], [9.987, 5.486, 24.135], [4.739, 2.817, 25.236], [1.34, 2.369, 19.986], [1.257, 3.806, 21.477], [8.308, 9.043, 21.423], [2.96, 5.195, 21.953], [8.237, 6.6, 23.845], [8.295, 10.488, 19.931], [3.001, 10.246, 21.934], [1.24, 4.071, 23.655], [9.999, 8.785, 16.251], [1.214, 5.085, 19.917], [3.015, 1.216, 20.345], [4.89, 9.099, 21.558], [10.117, 1.233, 20.171], [2.989, 1.669, 25.662], [2.987, 4.11, 25.613], [2.913, 2.634, 21.845], [8.016, 3.425, 18.377], [9.982, 1.67, 25.662], [2.989, 6.921, 25.663], [8.506, 7.619, 19.891], [9.986, 0.01, 21.959], [8.36, 4.04, 21.553], [1.737, 6.902, 15.924], [6.487, 9.361, 25.61], [8.238, 1.352, 23.836], [4.737, 6.599, 23.843], [6.498, 4.899, 21.909], [9.985, 0.234, 24.136], [4.602, 3.933, 21.558], [6.486, 6.918, 25.662], [9.987, 6.92, 25.661], [4.743, 9.323, 23.65], [4.734, 4.072, 23.654], [2.987, 0.235, 24.135], [1.597, 7.543, 20.64], [8.34, 3.231, 16.256], [1.236, 1.347, 23.852], [10.201, 6.58, 20.306], [4.739, 8.068, 25.234], [4.937, 2.198, 20.596], [2.988, 9.361, 25.604], [8.237, 2.818, 25.231], [6.443, 0.946, 20.066], [6.369, 2.049, 18.093], [8.237, 4.076, 23.649], [6.492, 1.667, 25.659], [8.236, 8.069, 25.236], [9.986, 4.112, 25.606], [6.49, 0.232, 24.134], [4.592, 4.911, 19.855], [9.933, 2.708, 21.584], [2.979, 6.217, 19.813], [1.138, 9.199, 21.579], [10.009, 5.27, 21.982], [1.237, 2.82, 25.239], [4.799, 10.256, 19.91], [2.988, 5.482, 24.139], [9.982, 9.362, 25.607], [6.588, 8.024, 21.552], [9.615, 5.808, 16.465], [6.392, 6.617, 19.534], [8.372, 7.153, 12.999], [4.24, 5.88, 10.84], [6.523, 0.089, 21.946], [4.266, 7.52, 20.638], [0.173, 7.208, 16.676], [5.202, 0.194, 13.289], [3.655, 6.645, 18.036], [6.654, 8.449, 16.085], [4.197, 4.147, 12.832], [7.574, 2.669, 20.295], [4.673, 1.229, 15.858], [3.948, 6.086, 15.95], [0.419, 7.227, 18.424], [4.645, 2.181, 17.233], [3.421, 9.823, 12.042], [2.083, 0.34, 13.441], [7.799, 4.9, 15.641], [9.989, 7.973, 21.842], [3.411, 6.495, 13.409], [6.243, 4.67, 15.0], [9.431, 1.964, 18.368], [3.413, 1.514, 18.333], [7.496, 6.94, 15.614], [8.7, 4.905, 19.715], [9.408, 0.785, 16.2]]}, "structure_after_r2SCAN": {"cell_angstrom": [10.5, 10.5, 31.0], "elements": "O O O O O O O O O O Si O O Si O Si O Si Si Si O O Si O Si Si O O O O O O O O O Si Si Si Si O O O O Si Si Si Si O O O O O O Si O Si Si Si O Si Si O O O Si O O O O O O O O O Hf O O Hf O O O O Hf Hf O Hf Hf O O O O O O O Hf Hf Hf O O O Hf O O O O Hf O O O O O Hf Hf O O O O Hf O O O Hf Hf O O Hf Hf O O O Hf O Hf O O Hf Hf O Hf O Hf O O O La O O O O Mo O O Mo O O O La O Mo La O Mo O O O O O O O La", "tags": "11111101011001100110110011000111111010000000110010101101010001010100000021221212222211112112111112211221111222121222221121212211222221111121221111111111111111111111111111", "positions_angstrom": [[7.814, 5.017, 17.716], [7.819, 9.862, 15.73], [9.728, 10.215, 11.285], [1.46, 0.45, 10.173], [9.17, 4.914, 14.157], [9.746, 5.44, 11.514], [4.453, 9.65, 7.099], [1.247, 1.22, 15.708], [8.537, 1.467, 6.65], [7.919, 7.121, 10.6], [2.706, 3.637, 12.579], [7.376, 3.233, 5.337], [0.946, 4.693, 7.339], [1.984, 6.555, 12.63], [5.842, 0.146, 10.92], [6.876, 3.673, 9.261], [5.668, 2.308, 6.862], [6.598, 0.027, 12.422], [1.327, 2.056, 10.566], [7.638, 4.477, 6.378], [7.581, 4.595, 10.343], [6.976, 2.111, 9.701], [7.037, 1.801, 6.123], [3.736, 7.984, 9.158], [1.368, 1.423, 14.128], [10.466, 10.281, 9.848], [4.227, 7.091, 6.751], [0.634, 2.072, 6.931], [2.06, 8.692, 7.232], [7.237, 9.06, 12.535], [4.793, 3.734, 16.984], [2.175, 7.848, 11.746], [7.887, 1.098, 12.467], [10.388, 2.189, 11.356], [0.582, 6.609, 13.495], [10.15, 5.696, 7.363], [7.1, 7.509, 12.015], [1.544, 3.213, 7.668], [5.978, 0.838, 9.51], [6.539, 0.26, 5.746], [0.088, 8.867, 9.065], [5.784, 6.479, 8.728], [7.687, 3.846, 7.876], [4.573, 2.698, 7.988], [4.632, 5.686, 12.418], [4.877, 7.078, 9.936], [0.469, 8.68, 7.483], [9.09, 5.178, 6.238], [5.615, 7.999, 11.024], [5.279, 3.87, 8.903], [1.942, 4.984, 12.087], [10.352, 9.984, 6.707], [2.628, 2.477, 11.438], [9.501, 1.058, 12.218], [9.738, 0.863, 8.838], [9.613, 6.055, 13.023], [5.798, 6.813, 7.121], [8.728, 5.765, 10.283], [4.536, 1.378, 8.944], [9.944, 0.983, 7.237], [3.575, 8.362, 7.569], [6.095, 6.278, 12.75], [6.461, 5.6, 6.292], [10.213, 1.188, 13.7], [6.073, 9.755, 6.962], [1.947, 2.954, 13.848], [9.519, 5.755, 8.856], [6.605, 8.215, 6.81], [3.15, 3.108, 7.328], [6.627, 10.364, 8.378], [1.504, 2.949, 9.256], [10.481, 7.232, 6.966], [5.508, 1.228, 23.996], [7.087, 8.269, 18.015], [2.006, 7.949, 25.386], [2.004, 9.203, 23.803], [1.954, 10.334, 20.129], [7.255, 5.364, 24.285], [5.474, 8.057, 15.692], [2.009, 6.478, 23.998], [7.254, 3.99, 25.756], [9.002, 9.205, 23.803], [10.756, 5.366, 24.286], [5.508, 2.697, 25.387], [2.1, 2.291, 20.132], [2.01, 3.719, 21.627], [9.065, 8.965, 21.573], [3.714, 5.106, 22.118], [9.006, 6.48, 23.996], [9.046, 10.427, 20.087], [3.764, 10.14, 22.084], [2.009, 3.952, 23.806], [10.404, 8.708, 16.479], [1.964, 4.998, 20.079], [3.77, 1.132, 20.5], [5.641, 9.0, 21.687], [10.877, 1.16, 20.297], [3.758, 1.55, 25.813], [3.756, 3.991, 25.764], [3.67, 2.55, 21.994], [8.727, 3.364, 18.527], [10.751, 1.551, 25.813], [3.758, 6.801, 25.814], [9.261, 7.572, 20.054], [10.752, -0.08, 22.103], [9.116, 3.956, 21.701], [2.18, 6.928, 15.934], [7.255, 9.241, 25.761], [9.006, 1.233, 23.987], [5.506, 6.48, 23.994], [7.25, 4.82, 22.068], [10.754, 0.115, 24.286], [5.352, 3.867, 21.7], [7.255, 6.799, 25.812], [10.756, 6.801, 25.812], [5.512, 9.204, 23.801], [5.503, 3.952, 23.805], [3.756, 0.115, 24.286], [2.324, 7.481, 20.706], [8.898, 3.164, 16.389], [2.005, 1.228, 24.003], [10.946, 6.496, 20.455], [5.508, 7.949, 25.385], [5.691, 2.123, 20.761], [3.756, 9.242, 25.754], [9.006, 2.699, 25.382], [7.191, 0.874, 20.228], [7.086, 1.975, 18.249], [9.006, 3.957, 23.8], [7.26, 1.548, 25.81], [9.005, 7.95, 25.387], [10.754, 3.993, 25.757], [7.258, 0.112, 24.285], [5.324, 4.837, 19.988], [10.677, 2.62, 21.709], [3.711, 6.137, 19.897], [1.892, 9.108, 21.718], [10.772, 5.176, 22.14], [2.006, 2.701, 25.39], [5.564, 10.181, 20.065], [3.757, 5.363, 24.29], [10.751, 9.242, 25.758], [7.342, 7.941, 21.724], [10.156, 5.704, 16.477], [7.173, 6.512, 19.714], [8.424, 7.096, 13.04], [4.286, 5.846, 10.831], [7.279, -0.002, 22.098], [5.025, 7.461, 20.681], [0.653, 7.133, 16.773], [5.285, 0.136, 13.298], [4.129, 6.457, 18.046], [7.117, 8.327, 16.252], [4.268, 4.12, 12.836], [8.288, 2.616, 20.453], [5.393, 1.224, 15.992], [4.351, 5.944, 15.943], [1.003, 7.034, 18.501], [5.354, 2.135, 17.395], [3.54, 9.762, 11.984], [2.145, 0.335, 13.286], [8.298, 4.82, 15.795], [10.751, 7.885, 21.996], [3.51, 6.468, 13.416], [6.691, 4.597, 15.267], [10.138, 1.914, 18.519], [4.152, 1.398, 18.486], [7.993, 6.854, 15.762], [9.434, 4.846, 19.88], [9.779, 0.652, 16.368]]}, "run_times": ["melt and quench of 2 cells with the learned potential PET-MAD, 64 runs (170 atoms): 2,538 to 6,444 s each on 4 vCPUs (AMD EPYC, Intel Xeon).", "r²SCAN relaxation, 128 runs (170 atoms): 143 to 1,009 s each on 16 vCPUs (AMD EPYC, Intel Xeon).", "HSE06 single point, 4 runs (170 atoms): 505 to 1,265 s each on 16 vCPUs (AMD EPYC, Intel Xeon)."]}